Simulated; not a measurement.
{"formula": "ScFeZn11", "space_group": "C2/m", "property": "relaxed structure and formation energy", "method": {"name": "r²SCAN", "program": "dft", "known_error": "On magnetic metals in our tests, it missed measured formation enthalpies by 0.08 eV per atom and volumes by 2% on average. Its competing phases and elements may have used any of our builds. Put on one zero, their energies agreed within 0.13 meV per atom in nine of ten, but about one magnetic run in fifty ended in another state."}, "notes": ["A learned potential took the relaxation's first steps, and DFT finished it. No distortion of lower symmetry was looked for, except any that an order of spins or orbitals brings, so the crystal may be unstable against one.", "The hull is built from a list of measured and predicted phases of these elements, in the same method. Most of those were relaxed by a learned potential and then loosely by DFT, which in a few left the potential's cell as it was.", "In our tests the cohesive energies of 22 transition metals missed by 0.4 eV per atom on average, and a compound carries its elements' errors in proportion.", "The states at the Fermi level are averaged over about 0.1 eV.", "A label such as Zn1 counts that element's sites, in the structure's order.", "The formation energy is relative to hcp Sc (ferromagnetic in r²SCAN, unlike the real metal; the moments lower that metal by about 40 meV per Sc atom), ferromagnetic bcc Fe and hcp Zn.", "Our list of phases has no other structure of this formula, so none was compared.", "r²SCAN puts the magnetic metals Cr, Fe and Co too low in energy beside many of their compounds, so one that has been made can seem unstable, most of all where that element is among its competing phases. In our tests, the formation energies of CoSb, Co₂P, Zr₂Co, HfCo₂, FeGe, FeSi and Cr₃Si lay about 0.1 to 0.2 eV per atom above measured ones, but those of Pt's alloys with Cr or Fe (CrPt₃, FePt, FePt₃ and Fe₃Pt) lay about as far below.", "r²SCAN can give a metal moments that are too large, or that the real one lacks, and can choose the wrong order."], "structure": {"cell": {"a": 5.033, "b": 12.287, "c": 6.618, "beta": 112.31}, "sites": [["Sc", "2a", 0, 0, 0], ["Fe", "2c", 0, 0, 0.5], ["Zn", "2d", 0, 0.5, 0.5], ["Zn", "4e", 0.25, 0.25, 0], ["Zn", "8j", 0.1143, 0.3933, 0.2159], ["Zn", "8j", 0.1651, 0.1727, 0.3522]], "relaxed_in": "r²SCAN", "before_relaxation": {"source": "a calculated one from the Alexandria database", "space_group": "C2/m", "cell": {"a": 5.152, "b": 12.406, "c": 6.64, "beta": 112.21}, "sites": [["Sc", "2a", 0, 0, 0], ["Fe", "2c", 0, 0, 0.5], ["Zn", "2d", 0, 0.5, 0.5], ["Zn", "4e", 0.25, 0.25, 0], ["Zn", "8j", 0.1144, 0.3937, 0.2159], ["Zn", "8j", 0.1597, 0.1702, 0.3526]]}}, "values": {"formation_energy_eV_per_atom": -0.13, "energy_above_hull_meV_per_atom": 33, "cohesive_energy_eV_per_atom": 2.04, "band_gap_eV": 0.0, "states_at_fermi_level_per_eV_per_atom": 0.32, "unenhanced_sommerfeld_coefficient_mJ_per_K2_per_mol_of_atoms": 0.75, "density_g_per_cm3": 7.19, "volume_Å3_per_atom": 14.56, "magnetic_order": "antiferromagnetic", "kind_of_order_is_decided_in_this_method": true, "net_moment_μB_per_formula_unit": 0.0, "dimensions_of_bonding": 3, "is_polar": false, "nearest_neighbours_Å": {"Fe–Zn": 2.5, "Zn–Zn": 2.52, "Sc–Zn": 3.03}, "neighbours": {"Sc": "18 Zn at 3.03 to 3.32 Å and 2 Fe at 3.31 Å", "Fe": "10 Zn (4 at 2.50, 2 at 2.52 and 4 at 2.60 Å) and 2 Sc at 3.31 Å [icosahedron]", "Zn1": "2 Fe at 2.52 Å, 8 Zn (4 at 2.53 and 4 at 2.66 Å) and 2 Sc at 3.31 Å [icosahedron]", "Zn2": "10 Zn at 2.52 to 2.70 Å and 2 Sc at 3.32 Å [icosahedron]", "Zn3": "1 Fe at 2.50 Å, 9 Zn at 2.52 to 2.85 Å and 2 Sc at 3.10 and 3.16 Å [distorted icosahedron]", "Zn4": "1 Fe at 2.60 Å, 12 Zn at 2.63 to 3.19 Å and 1 Sc at 3.03 Å"}, "lowest_mixture_of_other_formulas": [{"formula": "Sc2Zn17", "space_group": "R-3m", "share_of_atoms": 0.679, "formation_energy_eV_per_atom": -0.212, "structure_is_by_analogy": true}, {"formula": "Fe4Zn9", "space_group": "I-43m", "share_of_atoms": 0.25, "formation_energy_eV_per_atom": -0.031, "structure_is_from": "the Materials Project"}, {"formula": "ScZn12", "space_group": "I4/mmm", "share_of_atoms": 0.071, "formation_energy_eV_per_atom": -0.163, "structure_is_from": "the Materials Project"}], "energy_above_that_mixture_meV_per_atom": 33}, "run_times": {"relaxation_and_ground_state": ["The learned potential PET-OMat, first guess at the structure, which DFT may not use (13 atoms): 13 s on 4 vCPUs (AMD EPYC).", "r²SCAN single point, 2 runs (13 atoms): 18 s (240 k-points, light settings) and 24 s (48 k-points, spin-polarised) on 4 vCPUs (AMD EPYC).", "r²SCAN single point, 10 runs (spin-polarised): from 14 s (13 atoms, 240 k-points, light settings) to 68 s (26 atoms, 240 k-points) on 16 vCPUs (AMD EPYC), summing to 7.0 min.", "r²SCAN relaxation, 5 runs (spin-polarised): from 39 s (13 atoms, 240 k-points, 5 steps) to 76 s (26 atoms, 240 k-points, 4 steps) on 16 vCPUs (AMD EPYC), summing to 4.6 min.", "r²SCAN single point with band energies (26 atoms, 240 k-points, bands at 200 k-points, spin-polarised): 1.9 min on 16 vCPUs (AMD EPYC).", "Together these used 3.6 vCPU-hours."]}}